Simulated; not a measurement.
{"formula": "ZrPd3", "space_group": "P6_3/mmc", "property": "relaxed structure and ground state", "method": {"name": "r²SCAN-L", "program": "VASP 6.6.1", "in_general": "The crystal is relaxed with density functional theory in VASP, a plane-wave PAW code, using r²SCAN-L, a meta-GGA functional that takes the density's Laplacian in place of the orbitals' kinetic energy, with spin. DFT starts from a learned potential's guess (PET-MAD or PET-OMat) where that lies near the starting structure, and from the starting structure too where the guess goes far. A few collinear magnetic orders are tried wherever a moment survives, and the relaxation keeps the starting symmetry unless such an order lowers it. All this is at 0 K, for perfectly ordered crystals, without zero-point energy, spin–orbit coupling, a Hubbard U or long-range dispersion forces. VASP gives the energies, forces and stresses, and our own optimiser moves the atoms and the cell, with the stress corrected for the finite cutoff. With moments it converges badly in VASP at these settings. In our tests on 16 small magnets a tenth of its runs failed, and only four crystals had a result after four or more hours on 16 CPUs. Four elements that it doesn't take here converged in it to energies that seem too low by over 0.1 eV per atom, and a compound could do the same.", "caveats": ["In our tests this functional took one or more elements, which it isn't run on, to energies that seem too low by over 0.1 eV per atom. A compound could do the same."]}, "values": {"volume_Å3_per_atom": 16.29, "density_g_per_cm3": 10.46, "formation_energy_eV_per_atom": -0.79, "band_gap_eV": 0.0, "magnetic_order": "none"}, "structure": {"cell": {"a": 5.68, "c": 9.332}, "sites": [["Zr", "2a", 0, 0, 0], ["Zr", "2c", "1/3", "2/3", 0.25], ["Pd", "6g", 0.5, 0, 0], ["Pd", "6h", 0.8307, 0.6614, 0.25]], "relaxed_in": "r²SCAN-L", "starting_structure": "a measured one from the Crystallography Open Database", "before_relaxation": {"space_group": "P6_3/mmc", "cell": {"a": 5.612, "c": 9.235}, "sites": [["Zr", "2a", 0, 0, 0], ["Zr", "2c", "1/3", "2/3", 0.25], ["Pd", "6g", 0.5, 0, 0], ["Pd", "6h", 0.833, 0.666, 0.25]]}}, "measured": ["Measured at an unlisted temperature: a = 5.612 Å and c = 9.235 Å (Transactions of the Metallurgical Society of AIME 215, 976, 1959; COD 1523504). The relaxed volume is 3.5% larger. In the measured cell, the relaxed fractional coordinates put every atom within 0.03 Å of its measured place."], "notes_on_the_results": {"notes": ["Relaxed ZrPd₃: space group P6_3/mmc, 16 atoms in the primitive cell, 16.29 Å³ per atom, 10.46 g/cm³", "Neighbours: Zr1 has 12 Pd (6 at 2.84 and 6 at 2.87 Å) [cuboctahedron]. Zr2 has 12 Pd (6 at 2.84 and 6 at 2.85 Å) [anticuboctahedron]. Pd1 has 4 Zr (2 at 2.84 and 2 at 2.85 Å) and 8 Pd at 2.84 Å [cuboctahedron]. Pd2 has 8 Pd (2 at 2.79, 4 at 2.84 and 2 at 2.89 Å) and 4 Zr (2 at 2.84 and 2 at 2.87 Å) [anticuboctahedron].", "Formation energy: −0.790 eV per atom, from hcp Zr (space group P6_3/mmc) and fcc Pd (space group Fm-3m, ferromagnetic in r²SCAN-L, unlike the real metal).", "Magnetism: no moments. No lower state came from starting with parallel spins.", "Band gap (r²SCAN-L): none, so it is a metal. Its electrons could fill whole bands, but these overlap the next by at least 1.05 eV. The density of states at the Fermi level, averaged over about 0.1 eV, is 0.21 per eV per atom."]}, "run_times": {"this_calculation": ["VASP, r²SCAN-L single point, 2 runs (16 atoms, light settings): 7.8 min (32 k-points, spin-polarised) and 20 min (144 k-points) on 4 vCPUs.", "VASP, r²SCAN-L single point, 2 runs (16 atoms): 9.8 min (245 k-points) and 13 min (144 k-points, spin-polarised, light settings) on 16 vCPUs (AMD EPYC).", "The learned potential PET-OMat, finite-difference Hessian to precondition DFT's relaxation (16 atoms): 8 s on 4 vCPUs (AMD EPYC).", "VASP, r²SCAN-L relaxation (16 atoms, 108 k-points, 3 steps): 15 min on 16 vCPUs (AMD EPYC).", "VASP, r²SCAN-L single point with band energies (16 atoms, 245 k-points, bands at 64 k-points): 10 min on 16 vCPUs (Intel Xeon).", "Together these used 15 vCPU-hours."]}}